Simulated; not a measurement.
{"formula": "La3CuAg2In3", "space_group": "P-62m", "property": "plasma frequency and Fermi velocity", "method": {"name": "r²SCAN", "program": "The DFT code and BoltzTraP2 26.3.1", "known_error": "In our tests on 28 metals, its plasma frequencies missed the measured ones by 13% in the median and were mostly too high, most of all in the magnets Fe and FeSn, at 1.7 and 2.6 times the measured."}, "notes": ["BoltzTraP2 interpolated the bands from 96 irreducible k-points. The sums over the Fermi surface are at 300 K, without spin–orbit coupling. The plasma frequency is Drude's, unscreened. All electrons are taken to have one mean free path λ, which isn't calculated. Correlations that make electrons heavier are left out."], "values": {"plasma_frequency_eV": 2.42, "rms_fermi_velocity_1e5_m_per_s": 2.94, "resistivity_times_mean_free_path_1e-16_ohm_m2": 27.1, "lowest_plasma_frequency_eV": 1.87, "highest_plasma_frequency_eV": 3.26, "resistivity_times_mean_free_path_along_best_axis_1e-16_ohm_m2": 14.9, "resistivity_times_mean_free_path_along_worst_axis_1e-16_ohm_m2": 45.9}, "structure": {"cell": {"a": 7.774, "c": 4.326}, "sites": [["La", "3f", 0.4074, 0, 0], ["Cu", "1a", 0, 0, 0], ["Ag", "2d", "1/3", "2/3", 0.5], ["In", "3g", 0.7653, 0, 0.5]], "relaxed_in": "r²SCAN", "starting_structure": "a calculated one from the Open Quantum Materials Database"}, "ground_state": {"method": "r²SCAN", "program": "dft", "energy_above_hull_meV_per_atom": 15, "magnetic_order": "none"}, "notes_on_the_results": {"notes": ["The plasma frequency is 1.87 eV in the ab plane and 3.26 along c, with a root mean square of 2.42. On their own k-mesh, these sums have 0.66 states per eV and atom at the Fermi level.", "The resistivity times λ is 45.9 × 10⁻¹⁶ Ω m² in the ab plane and 14.9 along c, with a harmonic mean of 27.1."]}, "run_times": {"this_property": ["r²SCAN single point with band energies (9 atoms, 225 k-points, bands at 42 k-points): 24 s on 4 vCPUs (AMD EPYC).", "r²SCAN single point with band energies, 2 runs (9 atoms, 225 k-points): 13 s (bands at 96 k-points) and 31 s (bands at 320 k-points) on 16 vCPUs (AMD EPYC).", "BoltzTraP2, band interpolation and Boltzmann transport, 2 runs (9 atoms, 8 bands): 3 s (42 irreducible k-points) and 4 s (96 irreducible k-points) on 4 vCPUs (AMD EPYC).", "Together these used 14 vCPU-minutes."]}}